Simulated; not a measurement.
{"step": "CH3CHOH* → CH3CHO* + H*", "face": "Pt(111)", "about": "Part of a network of reactions for the thermal atomic layer deposition of Pt on itself. The slab was cut from the crystal at rev-vdW-DF2's lattice (a = 3.954 Å), and is 6.8 Å thick, with its lowest 50% of atoms held. In rev-vdW-DF2's tests of this slab with Cl, CO and an adatom, a finer k-mesh than the energies' moved an energy of adsorption by up to 0.02 eV (1.5%), a wider cell (where the site was the same) by 0.03 eV (1.7%), and more held layers by 0.04 eV (2.7%), where the percentages are of those energies' mean size.", "method": "Plane-wave PAW DFT in our DFT code. rev-vdW-DF2 made the structures and vibrations, from starts that learned potentials proposed, and r²SCAN+rVV10, optB88-vdW and RPBE are single points on those structures. optB88-vdW is close kin to rev-vdW-DF2, so their agreement shows little, and RPBE has no dispersion, so it binds large fragments too weakly. A star marks what is adsorbed. Each fragment is alone in its cell on a clean face, where a film that grows is crowded and rough. Energies are electronic, with no zero-point energy unless they say so. The slab is Pt76, with its lowest 38 atoms held, in a cell of 1.29 nm² by 25 Å, with a dipole correction. Its k-mesh is 2×2 shifted for structures and 3×3 shifted for energies, which are extrapolated from a Gaussian smearing of 0.2 eV. Each energy had a search for lower electronic states. rev-vdW-DF2's also tested for a magnet, and the other methods have spin only where it found one. Wavenumbers are with the slab held still, so by the reduced mass the stretch of a bond to one of its atoms is too low, by up to about half where that atom is much the lighter. Reactants and products are each at their lowest found, and apart, from runs that aren't among those timed here. Atoms count as bonded within 1.22 times the sum of their covalent radii plus 0.1 Å, and hollows of different stacking aren't told apart.", "search": "The learned potential PET-MAD began 18 scans and 40 guesses with the bonds half made, and refined the lowest, which it also tried at 24 other places. Another learned potential climbed from 32 copies of the lowest tops. DFT tried 3 of the lowest paths, and a lower one may exist. Moves between sites and conformers are taken to be faster than the step. One calculator jumped between all these structures, which is the likely cause of any warning on its trajectory's energy.", "known_errors": ["Against 15 barriers of small molecules on Ru, Rh, Ir and NiAl, derived from measurements (three are those of functionals that match molecular beams, one of them RPBE), the mean absolute error was 0.41 eV (46% of the mean size) in rev-vdW-DF2, 0.50 (55%) in r²SCAN+rVV10, 0.35 (39%) in optB88-vdW and 0.16 (18%) in RPBE. On average rev-vdW-DF2 put the 7 from the gas 0.56 eV (77%) too low, the 5 splittings on the surface 0.29 eV (31%) too low and the 3 recombinations 0.28 eV (22%) too high. In rev-vdW-DF2, 29 differences between them of over 0.2 eV (0.87 on average) were 58% off, and 86% had the right sign. So rev-vdW-DF2 missed our pass mark (0.2 eV and 25%, with differences under 50% off and 85% right in sign). RPBE met it. Trends between faces are barely tested. No measured case had a halogen, a precursor or a large ligand, or was on Mo or a silicide.", "A random 162 steps were searched again on PET-MAD alone, about three times as hard and from another seed. In rev-vdW-DF2 its top was over 0.1 eV lower (about 14% of a typical barrier) in 24, and that much higher in 11. Only 10 of the lower ones were converged saddles that lead to the products, and those were at most 0.5 eV lower.", "As a test of the program alone, VASP made r²SCAN+rVV10 single points on the same structures for 1099 steps of smaller fragments without spin. Its barriers differed from our DFT code's by a mean 0.004 eV (0.6% of their mean size), and by at most 0.03."], "outcome": "The top is a saddle that was converged on DFT's forces, with a negative curvature along its mode. DFT relaxations from its two sides gave the structures before and after it. Those could stop at 0.05 eV/Å, so either may be a shelf and no true minimum.", "top_above_the_reactants_eV": {"rev-vdW-DF2": 0.66, "r²SCAN+rVV10": 0.8, "optB88-vdW": 0.68, "RPBE": 0.49, "range": "0.31 eV, 47% of their mean size (0.14 eV without RPBE)"}, "reaction_energy_eV": {"rev-vdW-DF2": 0.34, "r²SCAN+rVV10": 0.17, "optB88-vdW": 0.44, "RPBE": 0.64, "range": "0.47 eV, 118% of their mean size (0.27 eV without RPBE)", "signs": "agree"}, "rates": {"about": "By transition-state theory, at kT/h over the highest in free energy of the top and the two sides, with no tunnelling, diffusion or count of equivalent paths. Where two fragments meet, a constant is per site, and is to be multiplied by both coverages. The adsorbate's atoms vibrate harmonically on a rigid slab, with imaginary modes and those under 50 cm⁻¹ raised to that, which understates the entropy of what is loosely bound.", "°C": [200, 300, 400], "forward": {"rev-vdW-DF2_zero_point_change_to_the_top_eV": -0.2, "rev-vdW-DF2_prefactor_over_the_top_at_300_°C_per_s": "5.0e+13", "log10_rate_constant_per_s": {"rev-vdW-DF2": [8.6, 9.6, 10.3], "r²SCAN+rVV10": [7.2, 8.4, 9.3], "optB88-vdW": [8.5, 9.5, 10.2], "RPBE": [7.1, 8.0, 8.7], "range": [1.5, 1.6, 1.6], "range_without_RPBE": [1.4, 1.2, 1.0]}}, "backward": {"rev-vdW-DF2_zero_point_change_to_the_top_eV": -0.03, "rev-vdW-DF2_prefactor_over_the_top_at_300_°C_per_s": "4.6e+14", "log10_rate_constant_per_s": {"rev-vdW-DF2": [11.4, 12.1, 12.5], "r²SCAN+rVV10": [8.2, 9.4, 10.2], "optB88-vdW": [12.3, 12.8, 13.1], "RPBE": [13.0, 13.1, 13.1], "range": [4.8, 3.7, 2.9], "range_without_RPBE": [4.1, 3.4, 2.9]}}}, "in_rev-vdW-DF2": {"apart": {"CH3CHOH*": "C to 1 Pt", "CH3CHO*": "C to 1 Pt; O to 2 Pt", "H*": "H to 3 Pt"}, "along_the_path": {"before": {"eV_against_the_top_on_the_structures_mesh": -0.66, "parting_O7–H8_Å": 0.98, "bonded": "C to 1 Pt"}, "top": {"eV_against_the_top_on_the_structures_mesh": 0.0, "parting_O7–H8_Å": 1.24, "bonded": "H to 1 Pt"}, "after": {"eV_against_the_top_on_the_structures_mesh": -0.2, "parting_O7–H8_Å": 2.79, "bonded": "H to 1 Pt (×2)"}}, "at_the_top": {"bonds_to_the_slab_Å": {"H8–Pt(s)": [1.79]}, "own_bonds_Å": {"C1–H2": 1.1, "C1–H3": 1.1, "C1–H4": 1.09, "C1–C5": 1.47, "C5–H6": 1.11, "C5–O7": 1.25, "O7–H8": 1.24}, "bader_charge_e": 0.48, "bader_charges_e": {"C1": 0.01, "H2": 0.08, "H3": 0.06, "H4": 0.06, "C5": 0.82, "H6": 0.11, "O7": -1.03, "H8": 0.38}, "work_function_eV": {"clean": 5.95, "with_it": 4.98}, "d_band_centre_of_the_bonded_atoms_when_clean_eV": -2.18, "largest_move_of_a_slab_atom_Å": 0.1, "wavenumbers_cm-1": "634i 23 47 78 102 117 217 272 535 709 891 910 1024 1054 1175 1315 1350 1396 1401 1611 2864 2925 2980 3063", "structure_Å": "C1 0.00 0.00 3.90; H2 -0.39 0.85 3.31; H3 0.83 0.40 4.50; H4 -0.79 -0.41 4.55; C5 0.52 -1.00 2.96; H6 1.36 -0.73 2.28; O7 0.05 -2.16 2.91; H8 0.38 -2.70 1.84; Pt(s) 0.57 -3.08 0.10"}}, "notes": ["In RPBE the top lies below the reactants or the products, so the barrier is only the rise to the higher of those."], "run_times": ["a search for a fragment's poses with the learned potential PET-MAD (84 atoms): 477 s on 16 vCPUs (Intel Xeon).", "a search for a step's saddles with the learned potential PET-MAD (84 atoms): 501 s on 16 vCPUs (AMD EPYC).", "rev-vdW-DF2 search for a saddle and its ends in our DFT code, with the learned potential PET-MAD choosing the steps, 2 runs (84 atoms): 392 to 4,228 s each on 16 vCPUs (Intel Xeon).", "rev-vdW-DF2 relaxation of a slab in our DFT code (76 atoms): 85 s on 16 vCPUs (Intel Xeon).", "rev-vdW-DF2 single point on a slab in our DFT code, with a search for lower electronic states, 3 runs (76 to 84 atoms): 26 to 525 s each on 16 vCPUs (AMD EPYC).", "r²SCAN+rVV10 single point on a slab in our DFT code, with a search for lower electronic states, 2 runs (76 to 84 atoms): 201 to 560 s each on 16 vCPUs (AMD EPYC, Intel Xeon).", "optB88-vdW single point on a slab in our DFT code, with a search for lower electronic states, 2 runs (76 to 84 atoms): 106 to 254 s each on 16 vCPUs (AMD EPYC, Intel Xeon).", "RPBE single point on a slab in our DFT code, with a search for lower electronic states, 2 runs (76 to 84 atoms): 88 to 253 s each on 16 vCPUs (Intel Xeon).", "searches for saddles and their ends with a learned potential, and not DFT (84 atoms): 21 s on one shared H100.", "rev-vdW-DF2 force constants of an adsorbate by finite differences in our DFT code, 2 runs (84 atoms): 648 to 905 s each on 16 vCPUs (AMD EPYC)."]}